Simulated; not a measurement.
{"formula": "Na2NiFeF7", "space_group": "Imma", "property": "magnetic ordering temperature, exchange couplings and magnons", "method": {"name": "r²SCAN+U (U = 2.4 eV on Ni and 2.5 eV on Fe) fit to collinear orders' energies, with a classical Monte Carlo", "program": "The DFT code and UppASD 6.0.2", "known_error": "On oxides and fluorides with a U it was mostly too low, and came within a quarter of the measured ordering temperature for 7 of 9 in our first test but only 1 of 11 in a second, where it gave 0.1 to 2 times the measured one, and it was far too high for a ferromagnetic iodide."}, "notes": ["The couplings are from the energies of collinear orders, with the relaxed crystal held. 14 runs were made, in cells of up to 44 atoms. The k-meshes have 24 to 45 points.", "In a ferrimagnet the Curie–Weiss temperature describes only the susceptibility far above the transition, and says little about the transition itself.", "The Curie–Weiss temperature is much rougher than an ordering temperature, and can have the wrong sign where couplings compete.", "A coupling's neighbours are the number of such pairs that an atom of its first site has, on average.", "With a U the couplings and magnons may still be too strong. Classical spins order too low, which can hide that in the temperature.", "The remaining notes are on the crystal's structure and ground state.", "In our tests on five chlorides and bromides, the gap in r²SCAN with a U was up to 1.5 eV too narrow. We have tested no fluoride, whose gap may be several eV too narrow.", "r²SCAN+U can choose the wrong magnetic order, or give one to a crystal that really has none."], "values": {"curie_temperature_K": 87, "mean_field_temperature_K": 144, "curie_weiss_temperature_K": -117, "model_keeps_the_order": true, "magnon_bandwidth_meV": 40, "spin_wave_stiffness_meV_Å2": 106, "exchange_stiffness_pJ_per_m": 0.93, "mean_spins_with_what_they_induce_μB": {"Ni": 2.0, "Fe": 5.0}, "chief_couplings": [{"pair": "Ni–Ni", "distance_Å": 3.6, "neighbours": 2, "spins": "parallel", "J_meV": -3.2}, {"pair": "Ni–Ni", "distance_Å": 6.35, "neighbours": 4, "spins": "parallel", "J_meV": -0.16}, {"pair": "Ni–Fe", "distance_Å": 3.65, "neighbours": 4, "spins": "opposed", "J_meV": -10.0}, {"pair": "Ni–Fe", "distance_Å": 6.26, "neighbours": 4, "spins": "opposed", "J_meV": -0.29}, {"pair": "Fe–Fe", "distance_Å": 5.14, "neighbours": 2, "spins": "parallel", "J_meV": -0.35}, {"pair": "Fe–Fe", "distance_Å": 5.18, "neighbours": 4, "spins": "parallel", "J_meV": -0.08}]}, "measured": ["The measured magnetic order is ferrimagnetic, at 4.2 K, by neutron diffraction, on a powder (Laligant et al., Journal of Solid State Chemistry, 1989).", "The measured Curie temperature is 88 K (quoted by Laligant et al., Journal of Solid State Chemistry, 1989).", "A real order can be non-collinear, or repeat over a longer distance than any of the few arrangements that are calculated.", "Measured: Curie temperature 90 K (weberite type).", "Measured: Curie temperature 88 K (weberite).", "Measured: Curie-Weiss temperature -50 K."], "structure": {"cell": {"a": 7.198, "b": 10.289, "c": 7.44}, "sites": [["Na", "4a", 0, 0, 0], ["Na", "4c", 0.25, 0.25, 0.25], ["Ni", "4d", 0.25, 0.25, 0.75], ["Fe", "4b", 0, 0, 0.5], ["F", "4e", 0, 0.25, 0.8537], ["F", "8h", 0, 0.0918, 0.2688], ["F", "16j", 0.1998, 0.1161, 0.5638]], "relaxed_in": "r²SCAN+U (U = 2.4 eV on Ni and 2.5 eV on Fe)", "starting_structure": "a calculated one from the Materials Project"}, "ground_state": {"method": "r²SCAN+U", "program": "dft", "energy_above_hull_meV_per_atom": 2, "magnetic_order": "ferrimagnetic"}, "notes_on_the_results": {"notes": ["They are fitted to E = −Σ J e·e over pairs of unit vectors, so a positive J favours parallel spins. There are 7 couplings, out to 6.4 Å, which take in those of longer bonds. Of the couplings, 1 is too small to tell from none, and taken as none. The fit misses the energies by 0.06 meV per spin, where those energies span 41 meV per spin.", "All of one atom's couplings add up to: Ni +34.0, Fe +40.1 meV. In such a sum each counts as positive where it favours this order. In the model, parallel spins lie 41 meV per spin above this order, with the structure held.", "In the model this order is stable against every small turn, so no spiral, canting or other order lies lower.", "The magnons are from linear spin-wave theory without anisotropy. Their stiffness is the geometric mean of three principal values that run from 79 to 170 meV Å².", "With the same couplings, quantum spins that all had one S would have mean-field and Curie–Weiss temperatures (S + 1)/S times as large as these classical ones. But the model's moments differ in size, and if the real spins do too, no such factor holds."]}, "run_times": {"this_property": ["r²SCAN+U single point, 2 runs (22 atoms, 45 k-points, spin-polarised): 20 to 22 s each on 4 vCPUs (AMD EPYC).", "r²SCAN+U single point, 12 runs (spin-polarised): from 9 s (22 atoms, 45 k-points) to 29 s (44 atoms, 24 k-points) on 16 vCPUs (AMD EPYC), summing to 4.1 min.", "UppASD, classical Heisenberg Monte Carlo temperature scan with the model's ground state and spin waves (4 spins and 28 couplings per cell, supercells of some thousands of spins): 24 s on 16 vCPUs (AMD EPYC).", "Together these used 75 vCPU-minutes."]}}